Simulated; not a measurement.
{"property": "energy of a planar fault", "host": "GaSb", "host_structure": "zinc-blende", "fault": "intrinsic stacking fault on (1 1 1)", "condition": "10×10²⁰ free holes per cm³", "series": ["The intrinsic stacking fault on (1 1 1) in zinc-blende GaSb, by free carriers"], "definition": "The energy is the excess over the perfect crystal, for each unit of the fault's area. The carriers have a uniform background of opposite charge in place of dopants, in the neutral crystal's lattice. The smearing weakens their binding, and a deep level can draw only on the carriers of this short cell.", "method": "r²SCAN, with plane waves and PAW, in a periodic cell of 28 atoms with no vacuum, and one fault in its 50 Å. The stacking defines the structure, so none was searched for. The atoms and the cell relaxed along the normal, keeping the threefold symmetry. The plane waves faded out smoothly about a cutoff of 360 eV, with Gaussian smearing of 0.1 eV, and energies are taken to zero width. It was relaxed on 12×12×1 k-points, and its energy is on 23×23×2. The DFT code's search for lower electronic states ran on each final structure, and included magnetic ones. HSE06, PBEsol and LDA repeated it as single points on r²SCAN's structures, at 300, 300 and 300 eV. The structures were scaled by 0.997 for PBEsol and 0.986 for LDA, which brings the pure host to that functional's own volume. HSE06 took the coarser mesh, and its energies add r²SCAN's change from that to the finer one. There is no spin–orbit coupling, and no vibration or temperature. Neighbours are listed out to 3.24 Å, or to 1.22 times the nearest one's distance if that is more.", "known_errors": "Against measured intrinsic, I2 and single Shockley faults in 20 semiconductors, the median error was 10% (6 mJ/m²) in r²SCAN, 11% in HSE06, 18% in PBEsol and 29% in LDA. r²SCAN missed by a factor of 1.7 to 4.6 in ZnO, where it was low, and in GaN, InN, BeO, ZnS and ZnSe, where it was high. Other stackings' energies weren't checked. Cells half as long again moved 14 faults' energies by 1.2 mJ/m² (0.5%) on average, and at most by 9 (2.5%). The effect of strain or of carriers hasn't been checked against measurements.", "fault_energy_mJ_per_m2": {"r2SCAN": 45.7, "HSE06": 39.6, "PBEsol": 42.7, "LDA": 44.9}, "agreement": "The methods agree on the sign. They span 6.1, or 14% of their mean size.", "at_the_fault_r2SCAN": {"energy_for_each_cell_of_the_plane_meV": 46.5, "area_of_that_cell_ang2": 16.28, "on_the_coarser_mesh_mJ_per_m2": 46.5, "expansion_along_the_normal_ang": 0.046, "layers_by_cubic_or_hexagonal_stacking": "cccccchhcccccc", "nearest_inequivalent_atoms": [{"element": "Sb", "height_ang": -4.01, "stacking": "cubic", "neighbours_ang": "1 Ga at 2.653, 3 Ga at 2.658", "bader_charge_e": -0.33}, {"element": "Ga", "height_ang": -3.12, "stacking": "hexagonal", "neighbours_ang": "3 Sb at 2.658, 1 Sb at 2.669", "bader_charge_e": 0.39}, {"element": "Sb", "height_ang": -0.45, "stacking": "hexagonal", "neighbours_ang": "3 Ga at 2.660, 1 Ga at 2.669", "bader_charge_e": -0.34}, {"element": "Ga", "height_ang": 0.45, "stacking": "hexagonal", "neighbours_ang": "3 Sb at 2.660, 1 Sb at 2.666", "bader_charge_e": 0.39}, {"element": "Sb", "height_ang": 3.12, "stacking": "hexagonal", "neighbours_ang": "3 Ga at 2.658, 1 Ga at 2.666", "bader_charge_e": -0.33}, {"element": "Ga", "height_ang": 4.01, "stacking": "cubic", "neighbours_ang": "1 Sb at 2.652, 3 Sb at 2.658", "bader_charge_e": 0.39}]}, "perfect_crystal_r2SCAN": {"space_group": "F-43m (216)", "unstrained_cell_to_which_the_indices_refer": {"a_ang": 6.132, "b_ang": 6.132, "c_ang": 6.132, "alpha": 90.0, "beta": 90.0, "gamma": 90.0}, "bulk_modulus_at_fixed_shape_and_sites_GPa": 54, "unstrained_gap_eV": 0.42, "atoms": [{"element": "Sb", "neighbours_ang": "4 Ga at 2.655", "bader_charge_e": -0.33}, {"element": "Ga", "neighbours_ang": "4 Sb at 2.655", "bader_charge_e": 0.39}]}, "structure_r2SCAN": {"space_group": "P3m1 (156)", "cell_ang": [[4.336, 0.0, 0.0], [2.168, 3.755, 0.0], [0.0, 0.0, 49.614]], "atoms_ang": ["Ga 0.000 0.000 -0.023", "Sb 0.000 0.000 2.633", "Ga 4.336 2.504 3.518", "Sb 4.336 2.504 6.173", "Ga 2.168 1.252 7.058", "Sb 2.168 1.252 9.714", "Ga 0.000 0.000 10.599", "Sb 0.000 0.000 13.254", "Ga 4.336 2.504 14.140", "Sb 4.336 2.504 16.795", "Ga 2.168 1.252 17.680", "Sb 2.168 1.252 20.334", "Ga 0.000 0.000 21.225", "Sb 0.000 0.000 23.894", "Ga 2.168 1.252 24.792", "Sb 2.168 1.252 27.458", "Ga 0.000 0.000 28.351", "Sb 0.000 0.000 31.002", "Ga 4.336 2.504 31.888", "Sb 4.336 2.504 34.543", "Ga 2.168 1.252 35.428", "Sb 2.168 1.252 38.084", "Ga 0.000 0.000 38.969", "Sb 0.000 0.000 41.625", "Ga 4.336 2.504 42.510", "Sb 4.336 2.504 45.165", "Ga 2.168 1.252 46.050", "Sb 2.168 1.252 48.706"]}, "notes_on_the_results": {"doubts": ["In HSE06 the DFT code warned of excitonic_instability. That is a numerical caution on a cell with little or no gap, and not a finding."]}, "run_times": ["r²SCAN relaxation of the perfect crystal, in the DFT code (2 atoms): 9 s on 8 vCPUs (AMD EPYC).", "r²SCAN relaxation of a fault, with single points of it and of the perfect crystal, in the DFT code (28 atoms): 740 s on 16 vCPUs (Intel Xeon 6975P-C).", "HSE06 single points on r²SCAN's structures, in the DFT code (28 atoms): 1,089 s on 16 vCPUs (AMD EPYC 9755).", "PBEsol search for the perfect crystal's volume, in the DFT code (2 atoms): 5 s on 8 vCPUs (AMD EPYC).", "PBEsol single points on r²SCAN's structures, in the DFT code (28 atoms): 597 s on 16 vCPUs (Intel Xeon).", "LDA search for the perfect crystal's volume, in the DFT code (2 atoms): 4 s on 8 vCPUs (AMD EPYC).", "LDA single points on r²SCAN's structures, in the DFT code (28 atoms): 194 s on 16 vCPUs (AMD EPYC)."]}